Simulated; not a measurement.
{"formula": "Sr2In3PaSe6", "space_group": "C2/m", "property": "band gap", "method": {"name": "HSE06, without phonons or spin–orbit coupling, but for the values that name the coupling", "program": "dft", "known_error": "In our three tests on gaps that end in an empty f level, HSE06 without spin–orbit coupling lay 0 to 1.1 eV above the measured optical gap."}, "notes": ["The change that spin–orbit coupling makes to the gap is from HSE06 made self-consistent with it.", "Coordinates of k are in the reciprocal axes of the conventional cell.", "The remaining notes are on the crystal's structure and ground state.", "Few compounds of Pa have been made, so a missing competing phase is likelier than usual."], "values": {"band_gap_eV": 1.71, "gap_type": "indirect", "valence_top_at": "zone-boundary point k = (0, 0, 0.5)", "conduction_bottom_at": "zone-boundary point k = (0.5, 0.5, −0.5)", "least_direct_gap_eV": 1.79, "least_direct_gap_at": "zone-boundary point k = (0, 0, 0.5)", "band_gap_with_spin_orbit_eV": 1.62, "least_direct_gap_with_spin_orbit_eV": 1.7}, "structure": {"cell": {"a": 7.516, "b": 12.934, "c": 7.889, "beta": 107.93}, "sites": [["Sr", "4g", 0, 0.166, 0], ["In", "2c", 0, 0, 0.5], ["In", "4h", 0, 0.3332, 0.5], ["Pa", "2b", 0, 0.5, 0], ["Se", "4i", 0.2748, 0, 0.2286], ["Se", "8j", 0.2222, 0.3501, 0.2158]], "relaxed_in": "r²SCAN+rVV10", "starting_structure": "a calculated one from the Alexandria database"}, "ground_state": {"method": "r²SCAN+rVV10", "program": "dft", "energy_above_hull_meV_per_atom": 72, "band_gap_eV": 1.03, "band_gap_with_spin_orbit_eV": 0.92, "magnetic_order": "none"}, "run_times": {"this_property": ["HSE06 single point with band energies, 2 runs (12 atoms): 74 s (18 k-points, bands at 2 k-points) and 7.5 min (45 k-points, bands at 6 k-points) on 16 vCPUs (Intel Xeon).", "HSE06+SOC single point with band energies (12 atoms, 18 k-points, bands at 2 k-points): 6.7 min on 32 vCPUs (Intel Xeon).", "Together these used 5.9 vCPU-hours."]}}